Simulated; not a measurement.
{"formula": "NaMnGe2Cl8", "space_group": "P-1", "property": "relaxed structure and formation energy", "method": {"name": "r²SCAN+U+rVV10 (U = 1.7 eV on Mn)", "program": "dft", "known_error": "On oxides and halides with a U in our tests, it missed measured formation enthalpies by 0.03 eV per atom and volumes by 2% on average. Its competing phases and elements may have used any of our builds. Put on one zero, their energies agreed within 0.13 meV per atom in nine of ten, but about one magnetic run in fifty ended in another state."}, "notes": ["A learned potential took the relaxation's first steps, and DFT finished it. No distortion of lower symmetry was looked for, except any that an order of spins or orbitals brings, so the crystal may be unstable against one.", "The hull is built from a list of measured and predicted phases of these elements, in the same method. Most of those were relaxed by a learned potential and then loosely by DFT, which in a few left the potential's cell as it was.", "The energies of the metals with a U, and of O₂, F₂ and Cl₂, each have a shift that is fitted to measured formation enthalpies.", "A label such as Cl1 counts that element's sites, in the structure's order.", "The formation energy is relative to bcc Na, Mn's fitted energy, diamond Ge and Cl₂'s fitted energy.", "Our list of phases has no other structure of this formula, so none was compared.", "Its gap is called direct or indirect in the zone of the magnetic cell, which is twice as large as the crystal's primitive cell and folds its bands.", "In our tests on five chlorides and bromides, the gap in r²SCAN with a U was up to 1.5 eV too narrow.", "r²SCAN+U+rVV10 can choose the wrong magnetic order, or give one to a crystal that really has none."], "caution": "Some of these results are doubtful; see the notes after them.", "values": {"formation_energy_eV_per_atom": -1.184, "energy_above_hull_meV_per_atom": 129, "band_gap_eV": 0.62, "gap_is_direct": false, "least_direct_gap_eV": 0.65, "density_g_per_cm3": 2.79, "volume_Å3_per_atom": 25.15, "magnetic_order": "antiferromagnetic", "kind_of_order_is_decided_in_this_method": true, "net_moment_μB_per_formula_unit": 0.0, "dimensions_of_bonding": 2, "is_polar": false, "nearest_neighbours_Å": {"Mn–Cl": 2.29, "Ge–Cl": 2.3, "Na–Cl": 2.73}, "neighbours": {"Na": "6 Cl (2 at 2.73, 2 at 2.75 and 2 at 2.85 Å) [NaCl₆ octahedron, angles 78 to 102°]", "Mn": "6 Cl (2 at 2.29, 2 at 2.37 and 2 at 2.67 Å) [MnCl₆ octahedron, uneven bonds]", "Ge": "4 Cl (3 at 2.30 to 2.46 and 1 at 2.98 Å) [GeCl₃ trigonal pyramid; 1 more Cl at 3.17 Å]", "Cl1": "1 Mn at 2.29 Å and 1 Na at 2.73 Å", "Cl2": "1 Mn at 2.37 Å and 1 Ge at 2.46 Å (Mn–Cl–Ge 137°)", "Cl3": "2 Ge at 2.30 and 2.98 Å and 1 Na at 2.85 Å", "Cl4": "1 Ge at 2.37 Å, 1 Mn at 2.67 Å and 1 Na at 2.75 Å"}, "shortest_distances_of_other_pairs_Å": {"Na–Mn": 3.86, "Ge–Ge": 4.0}, "lowest_mixture_of_other_formulas": [{"formula": "GeCl4", "space_group": "P2_1/c", "share_of_atoms": 0.521, "formation_energy_eV_per_atom": -1.065, "structure_is_from": "the Materials Project"}, {"formula": "MnCl2", "space_group": "R-3m", "share_of_atoms": 0.208, "formation_energy_eV_per_atom": -1.635, "structure_is_from": "the Materials Project"}, {"formula": "Na6MnCl8", "space_group": "Fm-3m", "share_of_atoms": 0.208, "formation_energy_eV_per_atom": -2.003, "structure_is_from": "the Materials Project"}, {"formula": "Ge", "share_of_atoms": 0.062}], "energy_above_that_mixture_meV_per_atom": 129}, "structure": {"cell": {"a": 5.935, "b": 6.599, "c": 7.73, "alpha": 92.76, "beta": 93, "gamma": 91.89}, "sites": [["Na", "1a", 0, 0, 0], ["Mn", "1b", 0, 0, 0.5], ["Ge", "2i", 0.4801, 0.5762, 0.2525], ["Cl", "2i", 0.1993, 0.1681, 0.3013], ["Cl", "2i", 0.2138, 0.7052, 0.4616], ["Cl", "2i", 0.2573, 0.6439, 0.0113], ["Cl", "2i", 0.2949, 0.1228, 0.7597]], "relaxed_in": "r²SCAN+U+rVV10 (U = 1.7 eV on Mn)", "before_relaxation": {"source": "a calculated one from the Alexandria database", "space_group": "P-1", "cell": {"a": 6.125, "b": 6.859, "c": 8.007, "alpha": 94.36, "beta": 91.57, "gamma": 90.64}, "sites": [["Na", "1a", 0, 0, 0], ["Mn", "1b", 0, 0, 0.5], ["Ge", "2i", 0.4823, 0.5847, 0.247], ["Cl", "2i", 0.1849, 0.1514, 0.3064], ["Cl", "2i", 0.2132, 0.7212, 0.462], ["Cl", "2i", 0.2692, 0.6528, 0.0126], ["Cl", "2i", 0.2863, 0.136, 0.7571]]}}, "notes_on_the_results": {"notes": ["Through its 6 Cl, Na shares edges with 2 Mn, and corners with 6 Ge. Through its 6 Cl, Mn shares edges with 2 Na, and corners with 4 Ge. Through its 4 Cl, Ge shares an edge with 1 Ge, and corners with 3 Na and 2 Mn.", "The strongest bonds, judged by their lengths, form layers, and the shortest contact between those is Ge–Cl at 2.98 Å.", "Occupations of the d shells' natural orbitals, out of 1 for each spin, with U = 1.7 eV on Mn: Mn, majority 1.00 × 3, 0.99, 0.70 and minority 0.22, 0.11, 0.07, 0.05, 0.04.", "The electrons with a U may settle in several states, and this is the lowest that a search found in this cell."]}, "run_times": {"relaxation_and_ground_state": ["The learned potential PET-OMat, first guess at the structure, which DFT may not use (12 atoms): 7 s on 4 vCPUs (Intel Xeon).", "r²SCAN+U+rVV10 single point, 16 runs (spin-polarised): from 6 s (24 atoms, 12 k-points, light settings) to 40 s (12 atoms, 192 k-points) on 16 vCPUs (Intel Xeon), summing to 3.9 min.", "r²SCAN+U+rVV10 search for the lowest filling of the orbitals, 2 runs (spin-polarised, light settings): 29 s (12 atoms, 8 k-points) and 67 s (24 atoms, 6 k-points) on 4 vCPUs (Intel Xeon).", "r²SCAN+U+rVV10 relaxation, 5 runs (spin-polarised): from 23 s (12 atoms, 144 k-points, 2 steps) to 97 s (24 atoms, 72 k-points, 6 steps) on 16 vCPUs (Intel Xeon), summing to 3.7 min.", "r²SCAN+U+rVV10 single point with band energies, 2 runs (24 atoms, 72 k-points, spin-polarised): 54 s (bands at 61 k-points) and 75 s (bands at 133 k-points) on 16 vCPUs (Intel Xeon).", "Together these used 2.7 vCPU-hours."]}}